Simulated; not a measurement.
{"formula": "Nd4Re2O11", "space_group": "P4_2/n", "property": "band gap", "method": {"name": "HSE06, without phonons or spin–orbit coupling, but for the values that name the coupling", "program": "our DFT code", "known_error": "In our tests on six semiconductors with 4f electrons in the core, HSE06's gap was narrower than the measured one, mostly an edge of absorption, by 0.35 eV on average and by up to 0.6."}, "notes": ["HSE06's band edges were sought on its k-mesh, at points where the ground state's bands lie at or near their edges, and where its own levels pointed to a narrower gap. So a place that symmetry doesn't fix is usually taken from those bands, and is only rough.", "Real 4f levels can lie within the gap, and absorb light below it.", "Coordinates of k are in the reciprocal axes of the conventional cell.", "The remaining notes are on the crystal's structure and ground state.", "Nd is calculated as trivalent, with its 4f electrons held in the core, so their moment and levels are left out. Its PAW file is pslibrary's, regenerated with an added f projector that was set by agreement with VASP.", "The ground state's values with spin–orbit coupling are our DFT code's without it, plus the changes that VASP finds in r²SCAN, since our DFT code can't add it with our PAW files that hold 4f electrons in the core."], "values": {"band_gap_eV": 1.64, "gap_type": "indirect, but nearly direct", "valence_top_at": "Γ", "conduction_bottom_at": "near k = (0, 0, 0.38)", "least_direct_gap_eV": 1.66, "least_direct_gap_at": "near k = (0, 0, 0.3)", "band_gap_with_spin_orbit_eV": 1.66, "least_direct_gap_with_spin_orbit_eV": 1.68}, "structure": {"origin_choice": 2, "cell": {"a": 12.723, "c": 5.618}, "sites": [["Nd", "8g", 0.1115, 0.694, 0.0696], ["Nd", "8g", 0.1175, 0.1847, 0.4985], ["Re", "8g", 0.0232, 0.5855, 0.5694], ["O", "2a", 0.25, 0.25, 0.25], ["O", "2b", 0.25, 0.25, 0.75], ["O", "8g", 0.0015, 0.0913, 0.1943], ["O", "8g", 0.0303, 0.3098, 0.2079], ["O", "8g", 0.0438, 0.8714, 0.2843], ["O", "8g", 0.0443, 0.3429, 0.691], ["O", "8g", 0.1472, 0.6966, 0.4897]], "relaxed_in": "r²SCAN", "starting_structure": "a measured one from the Crystallography Open Database"}, "ground_state": {"method": "r²SCAN", "program": "our DFT code", "energy_above_hull_meV_per_atom": 0, "band_gap_eV": 0.77, "band_gap_with_spin_orbit_eV": 0.79, "magnetic_order_without_4f_moments": "none"}, "notes_on_the_results": {"notes": ["The gap with spin–orbit coupling is HSE06's, plus the 0.02 eV that the coupling adds to the gap in VASP's r²SCAN on this structure. That is only an estimate. The least direct gap with it is estimated in the same way. The coupling can't be added in our DFT code, since our PAW files with 4f electrons in the core are only scalar-relativistic."]}, "run_times": {"this_property": ["Our DFT code, HSE06 single point with band energies (68 atoms, 12 k-points, bands at 6 k-points): 20 min on 32 vCPUs (Intel Xeon)."]}}